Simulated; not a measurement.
{"material": "amorphous Bi₆₃W₃₇ oxide", "family": "optical oxide films and glasses", "design": {"base": "Bi", "second": "W", "second_percent": 37, "third": null, "third_percent": 0, "fourth": null, "fourth_percent": 0}, "nominal_atomic_percent": {"Bi": 20.62, "O": 67.27, "W": 12.11}, "method": "The learned potential PET-MAD-S 1.6 cooled 6 melts of about 99 atoms (starting temperature 4000 to 4400 K) at 88 to 96 K/ps, with its pressure corrected to DFT's, to 45% of their starting temperature, and then to 300 K in a few ps. r²SCAN+rVV10 then relaxed each glass's atoms and volume at 0 K. Springs kept the hot anions from pairing. So fast a quench leaves more disorder than a real glass has, and the composition may really crystallise or unmix. VASP then calculated the cells in r²SCAN+rVV10 at one k-point, without spin. A cell counts as relaxed if no force is over 0.15 eV/Å. A learned potential proposes how the ions follow a strain or a field, and directions in which it slides are pinned. That can leave one cell's modulus a fifth too high. The moduli are Voigt's averages, an upper bound. Neighbours are counted within 1.32 times the cation's usual distance to its three nearest anions, and their means are over the cations. The mean bond length averages each kind of bond's median. The formation energy is from the elements' crystals and molecules, whose runs had their own cutoff and k-meshes, with no correction. The electrons' responses are plain r²SCAN's. ε∞ and the Born charges are from our DFT code, by perturbation theory on a 3×3×3 mesh, and the ions' part of κ from its r²SCAN+rVV10 forces at one k-point. For the charges and the ions' part, our DFT code first relaxed each cell's atoms and volume again, in r²SCAN+rVV10. ε∞, the other values and any relaxed structure shown are of the cells as VASP had relaxed them. The spectrum is VASP's, of independent electrons on a 2×2×2 mesh, with the empty bands raised by HSE06's shift. Tauc's line is fitted where α is 30,000 to 200,000 per cm, and no gap is given where it ends well below the cells' lowest transitions. The index is at 633 nm, from our DFT code's ε∞, with that spectrum's dispersion.", "check_against_measurements": {"summary": "Against measurements on dense films and bulk glasses of oxides and oxynitrides, this method's mean error, and its root-mean-square error in a change, were: density 1% low and 5% (45 cases); Young's modulus 18% low and 21% (29 cases); index 1% high and 3% (34 cases); dielectric constant κ 3% low and 37% (76 cases); Tauc gap 13% low and 23% (31 cases, and 1 with no value). Over amorphous materials of all sorts, they were 1% high and 2% for 50 bond lengths, and 1% high and 13% for 53 coordination numbers. No formation energy or thermal conductivity was compared. Those cases had ε∞, the Born charges and the forces from VASP, so the index and κ with our DFT code's haven't been compared with measurements.", "properties": {"density": {"bar": "met", "least_change_taken_as_resolved": "12%"}, "Young's modulus": {"bar": "missed, with an error in a change of 21% (23% among films), against a bar of 11% and 64% for predicting no change", "least_change_taken_as_resolved": "26%"}, "refractive index": {"bar": "missed, with an error in a change of 4.1% among films, against a bar of 3.5% and 19% for predicting no change", "least_change_taken_as_resolved": "7%"}, "dielectric constant κ": {"bar": "missed, with an error in a change of 37% (45% among films), against a bar of 15% and 90% for predicting no change", "least_change_taken_as_resolved": "57%"}, "Tauc gap": {"bar": "missed, with an error in a change of 23%, against a bar of 9% and 39% for predicting no change", "least_change_taken_as_resolved": "26%"}, "mean bond length": {"bar": "missed, with an error in a change of 2.7% among films, against a bar of 2% and 22% for predicting no change", "least_change_taken_as_resolved": "4%"}, "mean coordination number": {"bar": "missed, with an error in a change of 13% (15% among films), against a bar of 10% and 69% for predicting no change", "least_change_taken_as_resolved": "17%"}}}, "density_g_per_cm3": {"mean": 7.712, "standard_error": 0.167, "cells": 4}, "youngs_modulus_gpa": {"mean": 43.273, "standard_error": 5.696, "cells": 4}, "refractive_index": {"mean": 2.164, "standard_error": 0.019, "cells": 3}, "static_dielectric_constant": {"mean": 20.801, "standard_error": 2.176, "cells": 3}, "tauc_gap_ev": {"mean": 3.628, "standard_error": 0.121, "cells": 3}, "mean_coordination": {"mean": 5.438, "standard_error": 0.105, "cells": 4}, "mean_bond_length_angstrom": {"mean": 2.149, "standard_error": 0.005, "cells": 4}, "formation_energy_ev_per_atom": {"mean": -1.826, "standard_error": 0.005, "cells": 4}, "reuss_lower_bound_on_youngs_modulus_gpa": 35.652, "neighbours": {"Bi": {"O": {"number": 5.75, "median_distance_angstrom": 2.317}}, "O": {"Bi": {"number": 1.742, "median_distance_angstrom": 2.317}, "W": {"number": 0.894, "median_distance_angstrom": 1.821}}, "W": {"O": {"number": 4.917, "median_distance_angstrom": 1.821}}}, "spectrum": {"note": "Near and below the gap it includes the defect states that so fast a quench leaves.", "photon_energy_ev": [2.6, 3.1, 3.6, 4.1, 4.6, 5.1, 5.6, 6.1, 6.6], "epsilon_2": [0.0, 0.0, 0.044, 0.433, 1.548, 3.114, 4.874, 5.745, 5.955]}, "notes_on_the_results": {"remarks": ["Cell 4 gave no relaxation. The relaxation stalled.", "Cell 5 gave no relaxation. The relaxation stalled.", "HSE06's highest filled and lowest empty levels at Γ, which may be a defect's, lie 3.98, 3.59, 3.45 eV apart in the cells. It puts the six levels on each side of the gap 0.83 eV further apart, on average, than r²SCAN does.", "Tauc's line is fitted to the cells' mean r²SCAN spectrum of independent electrons, raised by that much, where α is 30,000 to 200,000 cm⁻¹. α first reaches 10,000 cm⁻¹ at 3.85 eV and 100,000 cm⁻¹ at 4.45 eV.", "The cells' own indices are 2.128, 2.172, 2.191, and those cells' mean density is 7.559 g/cm³."]}, "run_times": ["r²SCAN response to a field in our DFT code, 6 runs (98 atoms): 35 to 42 s each on one H100.", "r²SCAN+rVV10 relaxation in our DFT code, 3 runs (98 atoms): 72 to 269 s each on 8 vCPUs (AMD EPYC, Intel Xeon).", "r²SCAN+rVV10 force constants in our DFT code, along moves proposed by the learned potential PET-MAD-S 1.6, 3 runs (98 atoms): 149 to 206 s each on 8 vCPUs (AMD EPYC)."]}